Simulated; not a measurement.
{"film": "amorphous Ga–Zn oxide (Ga:Zn = 5:1)", "defect": "one added H", "method": "Plane-wave PAW DFT in VASP 6.6.1, with the potentials In_d, Ga_d_GW, Zn, O and H, at 450 eV, in a periodic amorphous cell of about 72 metal atoms, made self-consistent at the one k-point (¼, ¼, ¼). Each run begins with a rough one in PBEsol, which in a charged cell gives a BRMIX warning, as it starts from neutral atoms. Every run is a single point at a structure that r²SCAN relaxed in our DFT code, in a cell that a learned potential had quenched. A defect's structure is a minimum from a search about one site. It needn't be the lowest there, nor its charge the stable one. The cell has one defect for about 100 O, and a uniform background cancels any charge. Its O are matched to the perfect film's by the least movement, which also names any vacant site, and a distance from the defect is from the nearest of that site and its H. r²SCAN and LAK are meta-GGAs, and HSE06 is a screened hybrid. A quadrupole coupling, as NMR sees it, is C_Q = eQV_zz/h, where V_zz is the largest principal value in size of the electric field gradient at the nucleus, with the atoms at rest and no spin. η is that tensor's asymmetry, from 0 to 1, and near 1 the sign of C_Q means little. Q is 2.85783 for ²H, −25.58 for ¹⁷O, 772 for ¹¹⁵In, 107 for ⁷¹Ga and 122 for ⁶⁷Zn, in mb (Pyykkö, Mol. Phys. 116, 1328, 2018), the last good to 8%. The cores are frozen, so their polarisation is left out. The atoms described are any H, any hydroxyl's O, the nearest metal to any H on metal and, where electrons are trapped, the nearby metal or pair of metals whose spheres gain most s electrons in r²SCAN. Beside an H, those must also match the metals that hold the electrons in our DFT code. If that leaves no O or no metal, the most changed one is added, which is that within 4 Å whose 1s level the defect moves most, up or down. In, Ga and Zn count as bonded to O within 2.65, 2.35 and 2.5 Å, and to H within 2.45, 2.2 and 2.25, and H to O within 1.3.", "film's_making": "The film is modelled by 8 cubic, periodic and stoichiometric cells of 174 atoms, with no surface and no hydrogen of their own. A learned potential cooled each from a melt, at 10 K/ps from 1,900 to 700 K, at no pressure. r²SCAN relaxed the cells to zero pressure, though a cube keeps a shear stress of about 1 GPa, and aged them: it put a vacancy (neutral, and +2) or a proton at each O, or a hydride beside each metal atom, relaxed, undid that and relaxed again, and kept any form that was over 0.04 eV lower with no O–O or metal–metal bond. A wider search can still find lower ones. A sputtered or ALD film isn't made so, and its structure may differ.", "known_errors": "Against PySCF's r²SCAN with all electrons in 11 small molecules, the gradients at In, Ga and Zn were on average 10 to 12% too small with the usual potentials, and 2 to 4% with semicore ones, which free the next s and p shells. With either they were about 4% too small at O, and 3% too large at H. In four cells of amorphous InGaZnO₄, semicore potentials raised In's by 10%, Ga's by 9% and Zn's by 4%. No value here is corrected for that. In five defects' cells with the usual potentials, a cutoff of 600 eV or four k-points moved an element's in r²SCAN by under 1% on average. No larger cell was tried, and no second code has repeated a film.", "lab_check": "Against seven measured couplings of Zn, Ga and O in crystalline oxides and hydroxides, r²SCAN's median miss was 20%, which misses our bar of 15%, LAK's 20% and HSE06's 18%. r²SCAN's were 20 to 26% too small at three Ga, 43% at the one Zn, and up to 17% too large at three O. With semicore potentials, which we tried afterwards, its median miss was 18%. We found none at In or H, or in a film.", "series": "Quadrupole couplings: added H atoms in amorphous Ga–Zn oxide (Ga:Zn = 5:1)", "cell": {"name": "cell 5, site 145", "atoms_with_no_defect": "Ga60 Zn12 O102", "side_Å": 12.83, "film's_density_g/cm³": 5.2}, "charge": "+1", "hydrogen_is": "a hydroxyl", "atoms_within_4_Å_of_the_defect_or_described_below,_by_their_numbers_in_this_cell,_xyz_in_Å": "H 174: 0.00 0.00 0.00; O 86: 0.36 -0.90 -0.06; O 168: -1.94 0.78 -0.55; Ga 11: -0.99 -2.13 0.52; Ga 13: 1.80 -1.18 -1.26; O 152: -0.36 2.16 1.39; O 129: 0.59 2.23 -1.44; O 111: -1.44 -1.25 2.10; Ga 37: -1.15 1.71 -1.97; Ga 51: 0.89 2.91 0.29; O 112: 1.04 -0.66 -2.84; O 149: -2.22 -2.07 -0.92; Zn 65: -2.18 2.42 0.59; O 151: 3.24 -0.08 -0.88; Ga 22: -3.25 -0.46 -0.72; O 91: 0.82 0.27 3.33; Ga 54: -0.67 -1.44 -3.09; O 145: -1.60 0.14 -3.18; O 119: 2.59 2.40 0.74; Ga 56: 0.01 -1.43 3.40; O 97: -0.09 -3.67 0.45; Ga 49: 0.18 2.03 3.14; Ga 41: -2.99 -0.09 2.32; O 173: 2.76 -2.63 -0.72; Ga 35: 3.75 0.85 0.65", "nuclei": [{"nucleus": "²H of atom 174", "is": "a hydroxyl's H", "neighbours_(and_how_many_O_each_metal_has)": "nearest O at 0.972 and 2.17 Å; its O has Ga at 1.89 Å (4 O), Ga at 1.92 Å (4 O)", "C_Q_MHz": {"r²SCAN": 0.276, "LAK": 0.276, "HSE06": 0.277}, "η": {"r²SCAN": 0.09, "LAK": 0.1, "HSE06": 0.1}}, {"nucleus": "¹⁷O of atom 86", "is": "a hydroxyl's O", "neighbours_(and_how_many_O_each_metal_has)": "Ga at 1.89 Å (4 O), Ga at 1.92 Å (4 O); H at 0.972 Å", "from_the_defect_Å": 0.97, "in_the_perfect_film": "Ga at 1.84 Å (4 O), Ga at 1.85 Å (4 O), Ga at 2.02 Å (4 O)", "moved_from_there_Å": 0.75, "in_the_perfect_film_in_r²SCAN": {"C_Q_MHz": 4.39, "η": 0.47}, "C_Q_MHz": {"r²SCAN": 7.18, "LAK": 6.98, "HSE06": 7.34}, "η": {"r²SCAN": 0.75, "LAK": 0.85, "HSE06": 0.72}}, {"nucleus": "⁷¹Ga of atom 54", "is": "the most changed metal within 4 Å", "neighbours": "O at 1.83, 1.86, 1.90 and 1.93 Å; nearest metal Ga at 2.95 Å", "from_the_defect_Å": 3.47, "in_the_perfect_film": "O at 1.84, 1.85, 1.91 and 2.02 Å; nearest metal Ga at 2.73 Å", "moved_from_there_Å": 0.48, "in_the_perfect_film_in_r²SCAN": {"C_Q_MHz": -30.2, "η": 0.42}, "C_Q_MHz": {"r²SCAN": -31.8, "LAK": -32.0, "HSE06": -33.2}, "η": {"r²SCAN": 0.87, "LAK": 0.86, "HSE06": 0.85}}], "other_atoms_within_4_Å": {"columns": "the atom (and its neighbours), its distance from the defect in Å, C_Q in MHz in the perfect film in r²SCAN, the same here in r²SCAN, LAK and HSE06, and η here in r²SCAN", "rows": ["O 168 (Ga2Zn) 2.16 -5.31 -4.73 -4.51 -4.89 0.50", "Ga 11 (4 O) 2.41 17.5 -20.8 -20.9 -21.8 0.79", "Ga 13 (4 O) 2.49 -19.3 -20.8 -20.9 -21.6 0.24", "O 152 (Ga2Zn) 2.60 5.35 4.79 4.40 5.00 0.55", "O 129 (Ga3) 2.72 6.07 5.77 5.42 5.96 0.27", "O 111 (Ga3) 2.84 5.84 5.59 5.20 5.82 0.25", "Ga 37 (5 O) 2.85 22.4 23.0 23.3 23.7 0.85", "Ga 51 (4 O) 3.06 -8.9 9.0 9.1 9.5 0.67", "O 112 (Ga3) 3.09 5.52 6.22 5.85 6.42 0.20", "O 149 (Ga3) 3.18 4.43 4.47 4.27 4.61 0.59", "Zn 65 (4 O) 3.31 -24.7 -24.8 -24.8 -26.2 0.36", "O 151 (Ga3) 3.35 4.22 4.24 3.97 4.38 0.90", "Ga 22 (4 O) 3.36 18.5 18.6 18.8 19.3 0.97", "O 91 (Ga3) 3.44 6.08 6.12 5.66 6.36 0.41", "O 145 (Ga3) 3.56 5.53 5.26 4.99 5.42 0.82", "O 119 (Ga3) 3.61 5.43 5.37 5.02 5.58 0.40", "Ga 56 (4 O) 3.69 -19.0 -19.0 -19.1 -19.8 0.65", "O 97 (Ga2Zn) 3.70 4.80 4.80 4.45 4.98 0.80", "Ga 49 (4 O) 3.74 -7.5 -7.6 -7.5 -7.7 0.90", "Ga 41 (4 O) 3.79 29.4 31.6 31.7 32.7 0.58", "O 173 (Ga3) 3.88 4.49 4.76 4.49 4.91 0.92", "Ga 35 (5 O) 3.90 20.1 20.0 20.1 20.5 0.98"]}, "run_times": ["r²SCAN ground state, with core levels and field gradients, in VASP, 2 runs (174 to 175 atoms): 486 to 496 s each on 16 vCPUs (Intel Xeon).", "LAK ground state, with core levels and field gradients, in VASP (175 atoms): 659 s on 16 vCPUs (AMD EPYC).", "HSE06 ground state, with core levels and field gradients, in VASP (175 atoms): 3,332 s on 16 vCPUs (AMD EPYC)."]}